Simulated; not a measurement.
{"formula": "Rb3HfF7", "space_group": "Cm", "property": "band gap", "method": {"name": "HSE06, without phonons or spin–orbit coupling, but for the values that name the coupling", "program": "dft"}, "notes": ["The change that spin–orbit coupling makes to the gap is from HSE06 made self-consistent with it.", "Coordinates of k are in the reciprocal axes of the conventional cell."], "caution": "The crystal's structure or ground state is in some doubt; see the notes after the results.", "structure": {"cell": {"a": 8.795, "b": 8.435, "c": 7.11, "beta": 124.29}, "sites": [["Rb", "2a", 0, 0, 0], ["Rb", "4b", 0.0042, 0.2634, 0.5058], ["Hf", "2a", 0.4551, 0, 0.9722], ["F", "2a", 0.1681, 0, 0.765], ["F", "2a", 0.3711, 0, 0.1909], ["F", "2a", 0.6318, 0, 0.868], ["F", "4b", 0.1324, 0.3361, 0.212], ["F", "4b", 0.3797, 0.2057, 0.7822]], "relaxed_in": "r²SCAN", "starting_structure": "a calculated one from the Alexandria database"}, "values": {"band_gap_eV": 8.05, "gap_type": "direct", "valence_top_at": "Γ", "conduction_bottom_at": "Γ", "least_direct_gap_eV": 8.05, "band_gap_with_spin_orbit_eV": 8.05, "gap_type_with_spin_orbit": "indirect, but nearly direct", "least_direct_gap_with_spin_orbit_eV": 8.06}, "ground_state": {"method": "r²SCAN", "program": "dft", "energy_above_hull_meV_per_atom": 0, "band_gap_eV": 6.74, "band_gap_with_spin_orbit_eV": 6.74, "magnetic_order": "none"}, "notes_on_the_results": {"notes": ["The valence bands are as high at the zone-boundary point k = (0, 0, 0.5), to within 0.01 eV.", "The remaining notes are on the crystal's structure and ground state.", "Learned potentials relaxed some other structures of this formula and put them higher, and DFT didn't calculate them, so one may still be lower."], "on_the_method": {"known_error": "In our tests on 19 halides to which it gave over 6 eV, HSE06 was 2 eV narrower than the measured gap on average."}}, "run_times": {"this_property": ["HSE06 single point with band energies, 2 runs (11 atoms): 12 s (16 k-points, bands at 1 k-point) and 21 s (3×3×3 k-mesh, bands at 6 k-points) on 16 vCPUs (Intel Xeon).", "HSE06+SOC single point with band energies (11 atoms, 16 k-points, bands at 1 k-point): 40 s on 16 vCPUs (AMD EPYC).", "Together these used 19 vCPU-minutes."]}}